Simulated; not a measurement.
{"formula": "C12H18CdN2O6", "space_group": "C2/c", "property": "refractive index and optical absorption", "method": {"name": "r²SCAN+rVV10 by independent particles, moved to HSE06's gap, without excitons, local fields, phonons or spin–orbit coupling", "program": "dft", "known_error": "In our tests on 54 crystals with direct gaps over 1.2 eV, it missed the refractive index measured below the gap by 3% on average, while Abbe numbers were about a quarter too high, and absorption near the edge was often only half the measured."}, "notes": ["Local fields, which are strong in a molecule or a molecular ion, would lower the index most along its bonds, and can halve the birefringence, though they hardly changed a carbonate's.", "Coordinates of k are in the reciprocal axes of the conventional cell.", "The remaining notes are on the crystal's structure and ground state.", "The gap in r²SCAN+rVV10 is typically 20 to 30% too narrow, by our tests."], "caution": "The crystal's structure or ground state is in some doubt; see the notes after the results.", "structure": {"cell": {"a": 10.963, "b": 13.741, "c": 9.678, "beta": 115.29}, "sites": [["N", "8f", 0.055, 0.1794, 0.4008], ["H", "8f", 0.0426, 0.5105, 0.3921], ["H", "8f", 0.0548, 0.3486, 0.5244], ["H", "8f", 0.1091, 0.4442, 0.1905], ["H", "8f", 0.1086, 0.2352, 0.8728], ["H", "8f", 0.1228, 0.1099, 0.5848], ["H", "8f", 0.1798, 0.3661, 0.4609], ["H", "8f", 0.137, 0.387, 0.7659], ["H", "8f", 0.154, 0.322, 0.021], ["H", "8f", 0.2232, 0.1824, 0.2098], ["Cd", "4e", 0, 0.0376, 0.25], ["C", "8f", 0.0034, 0.4448, 0.173], ["C", "8f", 0.0327, 0.2632, 0.3345], ["C", "8f", 0.0707, 0.3568, 0.4212], ["C", "8f", 0.1842, 0.0624, 0.0569], ["C", "8f", 0.1908, 0.2816, 0.9489], ["C", "8f", 0.2277, 0.3537, 0.8538], ["O", "8f", 0.1157, 0.1811, 0.5566], ["O", "8f", 0.1416, 0.0034, 0.1279], ["O", "8f", 0.1622, 0.0529, 0.9193]], "relaxed_in": "r²SCAN+rVV10", "starting_structure": "a measured one from the Crystallography Open Database"}, "values": {"refractive_index_at_long_wavelengths": 1.69, "electronic_permittivity": 2.86, "refractive_index_at_589_nm": 1.72, "refractive_index_at_589_nm_by_polarisation": {"at 7° from a": 1.59, "along b": 1.72, "nearly perpendicular to the ab plane": 1.85}, "birefringence_at_long_wavelengths": 0.221, "birefringence_at_589_nm": 0.263, "abbe_number": 27, "onset_of_direct_absorption_at_1_per_μm_eV": 4.05, "onset_above_band_gap_eV": 0.01, "onset_of_direct_absorption_at_10_per_μm_eV": 4.05, "direct_absorption_at_589_nm_per_μm": 0, "efficiency_of_an_ideal_solar_cell_0.5_μm_thick_by_direct_absorption_percent": 0.0}, "ground_state": {"method": "r²SCAN+rVV10", "program": "dft", "energy_above_hull_meV_per_atom": 200, "magnetic_order": "none"}, "notes_on_the_results": {"notes": ["Every transition is moved up by 1.02 eV, which makes the least direct gap 4.05 eV, as in HSE06. That is also its band gap, to within 0.02 eV.", "The transition across r²SCAN+rVV10's least direct gap, at the zone-boundary point k = (0.5, 0.5, −0.5), is weak: its Kane energy 2|p|²/m is 0.65 eV, as a mean over polarisations. No transition at that point up to 3.0 eV higher has a mean Kane energy of 1 eV. But absorption is strong just above that gap, so the transition across the least direct gap doesn't describe the edge.", "Some polarisation reaches 1 per μm at 4.05 eV, and each has done so by 5.13 eV. But they don't all reach it at once until 6.24 eV.", "Up to 11 eV, the mean ε₂, smoothed by 0.1 eV, has peaks of 2.3 at 4.2 eV, 0.64 at 5.5 eV, 1.9 at 7.5 eV and 1.3 at 8.7 eV.", "The onsets share the error of HSE06's gap. In our tests on crystals other than halides to which it gave 4 to 6 eV, HSE06 missed 14 measured band gaps by 0.4 eV on average, nearly always too narrow, and 28 edges of absorption by as much, either way.", "The remaining notes are on the crystal's structure and ground state.", "Its volume ends 6% smaller than in the measured structure from which it began."]}, "run_times": {"this_property": ["HSE06 single point with band energies (78 atoms, 12 k-points, bands at 3 k-points): 31 s on 32 vCPUs (AMD EPYC).", "r²SCAN+rVV10 single point with independent-particle optics (78 atoms, 30 k-points, 304 bands, k·p interpolation between the k-points): 56 s on 16 vCPUs (AMD EPYC).", "r²SCAN+rVV10 single point with independent-particle optics (78 atoms, 30 k-points, 1 k-point for the optics, 105 empty bands): 35 s on 16 vCPUs (AMD EPYC).", "Together these used 41 vCPU-minutes."]}}